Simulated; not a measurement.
{"formula": "Ni9Al2Sb", "space_group": "P4/mmm", "property": "altermagnetism and spin splitting", "method": {"name": "r²SCAN", "program": "dft", "known_error": "Its classing of a given order agreed with a second analysis for all 137 antiferromagnets in our tests, so it is as sure as the calculated order and structure."}, "notes": ["The values leave out spin–orbit coupling."], "caution": "The crystal's structure or ground state is in some doubt; see the notes after the results.", "structure": {"cell": {"a": 3.589, "c": 10.705}, "sites": [["Ni", "1a", 0, 0, 0], ["Ni", "2e", 0, 0.5, 0.5], ["Ni", "2g", 0, 0, 0.3376], ["Ni", "4i", 0, 0.5, 0.1772], ["Al", "2h", 0.5, 0.5, 0.3404], ["Sb", "1c", 0.5, 0.5, 0]], "relaxed_in": "r²SCAN", "starting_structure": "a calculated one from the Alexandria database"}, "values": {"is_altermagnet": false, "largest_spin_moment_within_a_sphere_μB": 0.35}, "ground_state": {"method": "r²SCAN", "program": "dft", "energy_above_hull_meV_per_atom": 7, "magnetic_order": "antiferromagnetic", "kind_of_order_is_decided_in_this_method": false}, "notes_on_the_results": {"notes": ["In the calculated order, spins are parallel out to 3.59 Å, and opposed in all of the Ni4–Ni4 pairs at 3.79 Å and in none of the Ni2–Ni4 pairs at 4.29 Å. An element's sites are numbered as they come in the structure. The real crystal's pattern can be another.", "It isn't an altermagnet, since a translation takes one spin's atoms to the other's, which makes the two spins' bands the same at every k-point. None of the orders that were searched is one.", "The remaining notes are on the crystal's structure and ground state.", "The magnetic order is undecided, since the lowest states are too close to rank with confidence. DFT often gives a metal weak moments that the real one lacks, so this one's may not be real."]}}